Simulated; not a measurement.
{"formula": "Nb2AlC", "space_group": "P6_3/mmc", "property": "relaxed structure and ground state", "method": {"name": "r²SCAN", "program": "dft", "in_general": "The crystal is relaxed with density functional theory in a plane-wave PAW code, using r²SCAN, a meta-GGA functional, with spin. DFT starts from a learned potential's guess (PET-MAD or PET-OMat) where that lies near the starting structure, and from the starting structure too where the guess goes far. A few collinear magnetic orders are tried wherever a moment survives, and the relaxation keeps the starting symmetry unless such an order lowers it. All this is at 0 K, for perfectly ordered crystals, without zero-point energy, spin–orbit coupling, a Hubbard U or long-range dispersion forces."}, "structure": {"cell": {"a": 3.104, "c": 13.954}, "sites": [["Nb", "4f", "1/3", "2/3", 0.5894], ["Al", "2c", "1/3", "2/3", 0.25], ["C", "2a", 0, 0, 0]], "relaxed_in": "r²SCAN", "starting_structure": "a calculated one from the Materials Project", "before_relaxation": {"space_group": "P6_3/mmc", "cell": {"a": 3.123, "c": 13.938}, "sites": [["Nb", "4f", "1/3", "2/3", 0.5897], ["Al", "2c", "1/3", "2/3", 0.25], ["C", "2a", 0, 0, 0]]}}, "values": {"volume_Å3_per_atom": 14.55, "density_g_per_cm3": 6.41, "formation_energy_eV_per_atom": -0.596, "cohesive_energy_eV_per_atom": 6.61, "band_gap_eV": 0.0, "magnetic_order": "none"}, "notes_on_the_results": {"notes": ["Relaxed Nb₂AlC: space group P6_3/mmc, 8 atoms in the primitive cell, 14.55 Å³ per atom, 6.41 g/cm³", "Neighbours: Nb has 3 C at 2.18 Å, 3 Al at 2.87 Å and 9 Nb (3 at 3.07 and 6 at 3.10 Å). Al has 6 Nb at 2.87 Å and 6 Al at 3.10 Å [anticuboctahedron]. C has 6 Nb at 2.18 Å [CNb₆ octahedron].", "Formation energy: −0.596 eV per atom, from bcc Nb (space group Im-3m), fcc Al (space group Fm-3m) and graphite (space group P6_3/mmc).", "Magnetism: no moments. No lower state came from starting with parallel spins.", "Band gap (r²SCAN): none, so it is a metal. The density of states at the Fermi level, averaged over about 0.1 eV, is 0.39 per eV per atom."]}, "run_times": {"this_calculation": ["r²SCAN single point, 5 runs (8 atoms): from 5 s (363 k-points, light settings) to 11 s (363 k-points, spin-polarised, light settings) on 4 vCPUs, summing to 41 s.", "r²SCAN relaxation (8 atoms, 432 k-points, 4 steps): 6 s on 4 vCPUs (AMD EPYC 9R45).", "r²SCAN single point with band energies (8 atoms, 507 k-points, bands at 164 k-points): 10 s on 4 vCPUs (Intel Xeon 6975P-C).", "Together these used 3.8 vCPU-minutes."]}}